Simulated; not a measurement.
{"formula": "Y2InNpO8", "space_group": "Cmmm", "property": "effective masses", "method": {"name": "r²SCAN without spin–orbit coupling or phonons, as the bare bands' conductivity masses, averaged over each edge's carriers at 300 K", "program": "The DFT code and BoltzTraP2 26.3.1"}, "notes": ["A carrier's mass is the harmonic mean over directions.", "The distance to the next band is the least at one k-point, among the states within 0.1 eV of the edge.", "A density-of-states mass gives the effective density of states at 300 K, and can lie under the conductivity mass where a band isn't parabolic.", "Values are capped at 50 mₑ. A heavier mass is only rough, and the interpolation's noise can make it far too light.", "In reality an actinide's 5f bands are much changed by spin–orbit coupling and by correlation, which are left out, so the figures for any edge that is made of them are only a rough guide.", "Coordinates of k are in the reciprocal axes of the conventional cell.", "The remaining notes are on the crystal's structure and ground state.", "Where empty 5f levels set the gap, that in r²SCAN can be far narrower than a hybrid functional's, and we haven't tested it against measurement.", "With spin–orbit coupling a gap in r²SCAN is usually too narrow, so it needn't be nearer the real one than the gap without."], "caution": "Some of these results are doubtful; see the notes after them.", "structure": {"cell": {"a": 6.875, "b": 7.202, "c": 6.939}, "sites": [["Y", "4k", 0, 0, 0.2411], ["In", "2b", 0.5, 0, 0], ["Np", "2c", 0.5, 0, 0.5], ["O", "4g", 0.2053, 0, 0], ["O", "4h", 0.2101, 0, 0.5], ["O", "8n", 0, 0.3162, 0.2778]], "relaxed_in": "r²SCAN", "starting_structure": "a calculated one from the Alexandria database"}, "values": {"electron_mass_mₑ": "over 50", "electron_masses_by_direction_mₑ": {"along b": 44, "along a": "over 50", "along c": "over 50"}, "electron_density_of_states_mass_mₑ": 28, "effective_density_of_conduction_states_at_300_K_per_cm3": 3.7e+21, "conduction_bottom_at": "zone-boundary point k = (0, 1, 0.5)", "distance_to_the_next_conduction_band_eV": 0.78, "hole_mass_mₑ": 2.6, "hole_masses_by_direction_mₑ": {"along a": 1.2, "along c": 3.4, "along b": 15}, "hole_density_of_states_mass_mₑ": 4.2, "effective_density_of_valence_states_at_300_K_per_cm3": 2.1e+20, "valence_top_at": "zone-boundary point k = (0, 0, 0.5)", "distance_to_the_next_valence_band_eV": 0.06}, "ground_state": {"method": "r²SCAN", "program": "dft", "energy_above_hull_meV_per_atom": 93, "magnetic_order": "none"}, "notes_on_the_results": {"notes": ["Electrons, whose edge lies at the zone-boundary point k = (0, 1, 0.5): 44.1 mₑ along b, 74 along a and 4800 along c, with a harmonic mean of 83. Their density-of-states mass, with all bands and valleys, is 27.7 mₑ. At the edge's own wavevector, the next band lies 0.92 eV higher. Among the states within 0.1 eV of the edge, that vertical distance falls to about 0.78 eV.", "HSE06 puts the conduction bottom at zone-boundary point k = (0, 1, 0), so the electrons' masses may differ from these.", "HSE06 puts the valence top at Γ, so the holes' masses may differ from these.", "The gap of these bands, 1.18 eV, is well under HSE06's with spin–orbit coupling, 2.49, so their edges may be other states than the real ones, or have other shapes."], "on_the_method": {"known_error": "We have no test on bands as narrow as its electrons', whose masses depend strongly on the functional, and whose real carriers often hop as small polarons."}}, "run_times": {"this_property": ["r²SCAN single point with band energies (12 atoms, 72 k-points, bands at 62 k-points): 22 s on 4 vCPUs (Intel Xeon).", "r²SCAN single point with band energies, 4 runs (12 atoms, 72 k-points): from 13 s (bands at 257 k-points) to 37 s (bands at 320 k-points) on 16 vCPUs (Intel Xeon), summing to 86 s.", "BoltzTraP2, band interpolation and Boltzmann transport (12 atoms, 5 bands, 567 irreducible k-points): 6 s on 4 vCPUs (Intel Xeon).", "Together these used 25 vCPU-minutes."]}}